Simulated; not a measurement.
{"formula": "Rb2GdF6", "space_group": "P-62m", "property": "orbital make-up of the electronic states", "method": {"name": "r²SCAN, with Löwdin's projections of the states", "program": "our DFT code", "known_error": "In our tests on 61 crystals, our DFT code and VASP agreed within 0.05 eV on a centre and 1 point on a share nine times in ten, but another choice of orbitals often changes a share by 10 to 60% of itself, and typically moves a centre by 0.1 eV, or by 0.3 for an early metal's d and 0.7 for a metal's p."}, "notes": ["Our DFT code projects the states on free atoms' orbitals, made orthogonal by Löwdin's method, and our own script averages over energy, so counts and shares are approximate.", "A shell's centre is the mean energy of the middle 80% of its filled states, over all its element's atoms, and its marks are the means around their 10% and 90% points. Its count includes its share of the bonds, so a formally empty shell has one too.", "What a shell has below the lowest energy that is counted, as in the 2s bands of N, O and F, is left out, so its count can be short.", "r²SCAN puts Gd's filled 4f states about 3 eV too high, and its empty ones too low.", "Energies are from the Fermi level, and states are counted down to −12 eV, or −17 for Rb 4p. A shell may have gaps between its marks, so its centre is a mean and needn't be a level. Weight in a distant band can pull a mark far out, and the centre too.", "Densities of states are of both spins, and are converged to about 5%, except beside narrow peaks and in dips. Those at the Fermi level are averaged over about 0.1 eV, so beside a steep edge they take in its tail.", "The empty d shell of Rb isn't projected on, though those of Ca, Sr and Ba are. So the other atoms' figures take in part of that weight, and can read up to about a fifth higher than they would beside one of those three.", "The rest of the states lies in shells that aren't named, such as most elements' outer s, or in no orbital, as between the atoms. Most metals' empty p shells aren't projected on, so their neighbours' counts and shares take in part of that weight.", "The d shell of Gd is wide enough to take in part of the neighbours' states, so its weight in the filled states and at the Fermi level can be too high.", "These states are calculated without spin–orbit coupling, which would split Gd 4f and Rb 4p.", "The remaining notes are on the crystal's structure and ground state.", "Without a U, r²SCAN can turn an insulating oxide or halide with moments into a metal.", "r²SCAN can choose the wrong magnetic order in a metal."], "caution": "The crystal's structure or ground state is in some doubt; see the notes after the results.", "structure": {"cell": {"a": 6.893, "c": 3.67}, "sites": [["Rb", "2c", "1/3", "2/3", 0], ["Gd", "1b", 0, 0, 0.5], ["F", "3f", 0.2205, 0, 0], ["F", "3g", 0.6663, 0, 0.5]], "relaxed_in": "r²SCAN", "starting_structure": "a calculated one from the Alexandria database"}, "values": {"filled_shells": {"Rb 4p": {"electrons_per_atom": 6.0, "centre_eV": -6.76, "lower_mark_eV": -7.1, "upper_mark_eV": -6.3}, "Gd 5d": {"electrons_per_atom": 0.9, "centre_eV": -2.11, "lower_mark_eV": -2.7, "upper_mark_eV": -1.2}, "Gd 4f": {"electrons_per_atom": 7.0, "centre_eV": -0.47, "lower_mark_eV": -1.5, "upper_mark_eV": -0.2}, "F 2p": {"electrons_per_atom": 5.6, "centre_eV": -1.26, "lower_mark_eV": -2.4, "upper_mark_eV": -0.3}}, "states_at_the_fermi_level_per_eV_per_atom": 1.0, "mean_states_per_eV_per_atom_in_ranges_from_the_fermi_level": {"−1.5 to 0 eV": 2.05, "−0.3 to 0 eV": 1.96, "0 to 0.3 eV": 0.38, "0 to 1.5 eV": 0.076}, "shares_at_the_fermi_level_percent": {"F 2p": 91, "Gd 4f": 8, "the rest": 1}, "states_at_the_fermi_level_per_eV_per_atom_of_its_element": {"Gd 5d": 0.008, "Gd 4f": 0.7, "F 2p": 1.37}}, "ground_state": {"method": "r²SCAN", "program": "our DFT code", "energy_above_hull_meV_per_atom": 55, "magnetic_order": "ferromagnetic", "kind_of_order_is_decided_in_this_method": false}, "notes_on_the_results": {"notes": ["Within 1.5 eV of the Fermi level the density of states, per eV and atom and averaged over about 0.1 eV, is highest (2.90) at −0.35 eV. It stays above half of that from −1.73 to −0.08 eV, which reaches beyond those 1.5 eV. Within 1.5 eV of the Fermi level it is lowest (0.000) at the upper end of that range.", "The remaining notes are on the crystal's structure and ground state.", "Another structure of this formula, one built by analogy with a form of Rb₂TbF₆, in space group C2/c, lies 12 meV per atom below the crystal.", "The magnetic order is undecided, since the lowest states are too close to rank with confidence."]}, "run_times": {"this_property": ["Our DFT code, r²SCAN single point with density of states (9 atoms, 360 k-points, 2,178-point k-mesh for the density of states, spin-polarised): 56 s on 16 vCPUs (Intel Xeon)."]}}